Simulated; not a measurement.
{"formula": "Ba4La2Cu6O13", "space_group": "Fmmm", "property": "relaxed structure and formation energy", "method": {"name": "r²SCAN", "program": "dft", "known_error": "On oxides and halides in our tests, it missed measured formation enthalpies by 0.07 eV per atom and volumes by 1% on average. Its competing phases and elements may have used any of our builds. Put on one zero, their energies agreed within 0.13 meV per atom in nine of ten, but about one magnetic run in fifty ended in another state."}, "notes": ["A learned potential took the relaxation's first steps, and DFT finished it. No distortion of lower symmetry was looked for, except any that an order of spins or orbitals brings, so the crystal may be unstable against one.", "The hull is built from a list of measured and predicted phases of these elements, in the same method. Most of those were relaxed by a learned potential and then loosely by DFT, which in a few left the potential's cell as it was.", "In our tests the cohesive energies of 22 transition metals missed by 0.4 eV per atom on average, and a compound carries its elements' errors in proportion.", "A label such as Cu1 counts that element's sites, in the structure's order.", "The formation energy is relative to bcc Ba, double hcp La, fcc Cu and O₂ molecules.", "Our list of phases has no other structure of this formula, so none was compared.", "The relaxed crystal is itself among the listed phases, one from the Materials Project.", "r²SCAN binds monovalent Cu in oxides too weakly against divalent Cu and the metal, by about 0.1 eV for each Cu atom in our test against measurement. So it makes Cu₂O unstable against CuO and Cu, though the real one is stable.", "r²SCAN can choose the wrong magnetic order, or give one to a crystal that really has none."], "caution": "Some of these results are doubtful; see the notes after them.", "values": {"formation_energy_eV_per_atom": -2.065, "energy_above_hull_meV_per_atom": 2, "cohesive_energy_eV_per_atom": 5.12, "band_gap_eV": 0.35, "density_g_per_cm3": 6.43, "volume_Å3_per_atom": 14.62, "magnetic_order": "antiferromagnetic", "kind_of_order_is_decided_in_this_method": true, "net_moment_μB_per_formula_unit": 0.0, "dimensions_of_bonding": 3, "is_polar": false, "nearest_neighbours_Å": {"Cu–O": 1.81, "La–O": 2.49, "Ba–O": 2.73}, "neighbours": {"Ba": "9 O at 2.73 to 2.94 Å", "La": "8 O (2 at 2.49 and 6 at 2.53 Å) [LaO₈ cube]", "Cu1": "3 O (2 at 1.81 and 1 at 1.88 Å) [CuO₃, flat, with angles of 98 and 163°]", "Cu2": "5 O (4 at 1.96 to 2.00 and 1 at 2.38 Å) [CuO₅ square pyramid]", "O1": "2 Cu at 1.88 Å (180° apart) and 4 Ba at 2.92 Å", "O2, O3 and O4": "2 Cu at 1.96 to 2.00 Å (167 to 171° apart), 2 La at 2.49 to 2.53 Å and 2 Ba at 2.83 to 2.94 Å", "O5": "2 Cu at 1.81 and 2.38 Å (168° apart) and 4 Ba (2 at 2.73 and 2 at 2.89 Å)"}, "shortest_distances_of_other_pairs_Å": {"La–Cu": 3.29, "Ba–Cu": 3.36, "Cu–Cu": 3.56, "Ba–La": 3.72, "Ba–Ba": 3.78, "La–La": 3.89}, "lowest_mixture_of_other_formulas": [{"formula": "Ba2LaCu4O8", "space_group": "Cmmm", "share_of_atoms": 0.4, "formation_energy_eV_per_atom": -1.875, "structure_is_by_analogy": true}, {"formula": "Ba2LaCu3O6", "space_group": "P4/mmm", "share_of_atoms": 0.32, "formation_energy_eV_per_atom": -2.101, "structure_is_from": "the Materials Project"}, {"formula": "BaCuO2", "space_group": "Cmcm", "share_of_atoms": 0.16, "formation_energy_eV_per_atom": -1.864, "structure_is_from": "the Materials Project"}, {"formula": "BaLa2CuO5", "space_group": "P4/mbm", "share_of_atoms": 0.12, "formation_energy_eV_per_atom": -2.884, "structure_is_from": "our own calculations"}], "energy_above_that_mixture_meV_per_atom": 2}, "structure": {"cell": {"a": 7.784, "b": 7.907, "c": 23.762}, "sites": [["Ba", "16n", 0.2431, 0, 0.0936], ["La", "8d", 0.25, 0, 0.25], ["Cu", "8h", 0, 0.2375, 0], ["Cu", "16m", 0, 0.2484, 0.3249], ["O", "4a", 0, 0, 0], ["O", "8i", 0, 0, 0.182], ["O", "8i", 0, 0, 0.3156], ["O", "16j", 0.25, 0.25, 0.1834], ["O", "16m", 0, 0.229, 0.4248]], "relaxed_in": "r²SCAN", "before_relaxation": {"source": "a calculated one from the Materials Project", "space_group": "Fmmm", "cell": {"a": 7.848, "b": 8.002, "c": 24.049}, "sites": [["Ba", "16n", 0.2436, 0, 0.0941], ["La", "8d", 0.25, 0, 0.25], ["Cu", "8h", 0, 0.2369, 0], ["Cu", "16m", 0, 0.2486, 0.324], ["O", "4a", 0, 0, 0], ["O", "8i", 0, 0, 0.1833], ["O", "8i", 0, 0, 0.3152], ["O", "16j", 0.25, 0.25, 0.1845], ["O", "16m", 0, 0.2311, 0.4247]]}}, "notes_on_the_results": {"notes": ["Through its 9 O, Ba shares faces with 4 Ba, 1 La and 4 Cu, edges with 2 Cu, and corners with 6 Ba, 4 La and 2 Cu. Through its 8 O, La shares faces with 2 Ba, edges with 4 La and 8 Cu, and corners with 8 Ba. Through its 3 O, Cu1 shares edges with 4 Ba, and corners with 4 Ba and 3 Cu (Cu–O–Cu 168 to 180°). Through its 5 O, Cu2 shares faces with 4 Ba, edges with 4 La, and corners with 5 Cu (Cu–O–Cu 167 to 171°).", "Whether the band gap is direct is left open, since the calculated cell is nearly 2 copies of a smaller one, whose bands it folds together.", "Without a U, the gap in r²SCAN of a compound with moments on an open d shell can be several times too narrow."]}, "run_times": {"relaxation_and_ground_state": ["The learned potential PET-MAD, first guess at the structure, which DFT may not use (25 atoms): 9 s on 4 vCPUs (Intel Xeon).", "r²SCAN single point, 4 runs (25 atoms): from 20 s (48 k-points, light settings) to 40 s (25 k-points, spin-polarised) on 4 vCPUs (AMD EPYC), summing to 2.1 min.", "r²SCAN single point, 12 runs (spin-polarised): from 11 s (25 atoms, 48 k-points, light settings) to 2.2 min (25 atoms, 100 k-points) on 16 vCPUs (AMD EPYC), summing to 8.4 min.", "r²SCAN relaxation, 4 runs (25 atoms, 100 k-points, spin-polarised): from 36 s (4 steps) to 68 s (5 steps) on 16 vCPUs (AMD EPYC), summing to 3.2 min.", "r²SCAN single point (25 atoms, 48 k-points, spin-polarised, light settings): 75 s on 16 vCPUs (AMD EPYC).", "r²SCAN single point with band energies, 2 runs (25 atoms, 100 k-points, spin-polarised): 51 s (bands at 14 k-points) and 96 s (bands at 78 k-points) on 16 vCPUs (AMD EPYC).", "Together these used 4.2 vCPU-hours."]}}